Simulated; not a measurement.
{"series": "Ions by the loss of F from NiFX, in the gas", "what_changes": "the ligand X", "about": "These values are gathered from the members' own records, and the series may have further members that aren't given here. A pair of members is compared in the methods that have both. The methods disagree on it if two put it in opposite orders, each by more than any stated margin, and it's otherwise too close to tell if one is within that margin. Signs are counted likewise. A percentage is null where the mean size is within the margin. Agreement between methods doesn't show that they're right.", "quantities": [{"quantity": "the threshold at 0 K of dissociative attachment, with the electron on what is lost, in eV", "methods_and_checks": ["A threshold is the least energy that an electron has to bring for the parts at rest, with no barrier or resonance calculated, and a negative one means that the step gives out energy. Single points in PySCF, in a triple-zeta basis with diffuse functions (quadruple zeta for CCSD(T)), on ωB97X-D3(BJ) structures, with a shared spin–orbit shift and, unless the value is vertical, zero-point energy. A member may never have been made. Each ion has the lowest form that any start reached. Other isomers weren't searched for, and may lie lower. Thresholds of attachment aren't checked against measurements."], "members": [{"member": "e⁻ + NiCpF → NiCp + F⁻ (X = Cp)", "ωB97M-V": 1.78, "PBE0-D3(BJ)": 1.94, "r²SCAN-D4": 2.25, "B2GP-PLYP-D3(BJ)": 1.29, "CCSD(T)": 1.9}, {"member": "e⁻ + Ni(MeCp)F → Ni(MeCp) + F⁻ (X = MeCp, methylcyclopentadienyl)", "ωB97M-V": 1.85, "PBE0-D3(BJ)": 2.01, "r²SCAN-D4": 2.31, "B2GP-PLYP-D3(BJ)": 1.33, "CCSD(T)": 1.95}, {"member": "e⁻ + Ni(EtCp)F → Ni(EtCp) + F⁻ (X = EtCp, ethylcyclopentadienyl)", "ωB97M-V": 1.85, "PBE0-D3(BJ)": 2.01, "r²SCAN-D4": 2.31, "B2GP-PLYP-D3(BJ)": 1.33}, {"member": "e⁻ + NiHF → NiH + F⁻ (X = H)", "note": "In the reference determinant of B2GP-PLYP-D3(BJ), NiH is a mixture of spins (⟨S²⟩ is 1.41, against 0.75 for a pure doublet), which makes B2GP-PLYP-D3(BJ) less sure.", "ωB97M-V": 0.94, "PBE0-D3(BJ)": 1.06, "r²SCAN-D4": 1.26, "B2GP-PLYP-D3(BJ)": 1.39, "CCSD(T)": 1.04}, {"member": "e⁻ + NiF2 → NiF + F⁻ (X = F)", "note": "In r²SCAN-D4, NiF slid away from the electronic state that it started in.", "ωB97M-V": 1.68, "PBE0-D3(BJ)": 1.87, "r²SCAN-D4": 2.08, "B2GP-PLYP-D3(BJ)": 1.34, "CCSD(T)": 1.88}, {"member": "e⁻ + NiFCl → NiCl + F⁻ (X = Cl)", "note": "In the reference determinant of B2GP-PLYP-D3(BJ), NiCl is a mixture of spins (⟨S²⟩ is 1.59, against 0.75 for a pure doublet), which makes B2GP-PLYP-D3(BJ) less sure. In ωB97M-V and B2GP-PLYP-D3(BJ), NiCl slid away from the electronic state that it started in.", "ωB97M-V": 1.28, "PBE0-D3(BJ)": 1.46, "r²SCAN-D4": 1.82, "B2GP-PLYP-D3(BJ)": 1.87, "CCSD(T)": 1.54}, {"member": "e⁻ + NiF(OH) → Ni(OH) + F⁻ (X = OH, hydroxo)", "note": "In the reference determinant of CCSD(T), Ni(OH) is a mixture of spins (⟨S²⟩ is 1.36, against 0.75 for a pure doublet), which makes CCSD(T) and B2GP-PLYP-D3(BJ) less sure. In B2GP-PLYP-D3(BJ), Ni(OH) slid away from the electronic state that it started in.", "ωB97M-V": 1.75, "PBE0-D3(BJ)": 1.84, "r²SCAN-D4": 2.03, "B2GP-PLYP-D3(BJ)": 2.11, "CCSD(T)": 1.91}, {"member": "e⁻ + NiF(acac) → Ni(acac) + F⁻ (X = acac, acetylacetonato)", "ωB97M-V": 1.3, "PBE0-D3(BJ)": 1.38, "r²SCAN-D4": 1.51, "B2GP-PLYP-D3(BJ)": 0.82}, {"member": "e⁻ + NiF(iPr-amd) → Ni(iPr-amd) + F⁻ (X = iPr-amd, N,N'-diisopropylacetamidinato)", "ωB97M-V": 1.69, "PBE0-D3(BJ)": 1.79, "r²SCAN-D4": 2.01, "B2GP-PLYP-D3(BJ)": 1.21}, {"member": "e⁻ + NiF(dmap) → Ni(dmap) + F⁻ (X = dmap, 1-dimethylamino-2-propoxo)", "note": "In the reference determinant of B2GP-PLYP-D3(BJ), Ni(dmap) is a mixture of spins (⟨S²⟩ is 1.64, against 0.75 for a pure doublet), which makes B2GP-PLYP-D3(BJ) less sure. In B2GP-PLYP-D3(BJ), Ni(dmap) slid away from the electronic state that it started in.", "ωB97M-V": 1.95, "PBE0-D3(BJ)": 2.05, "r²SCAN-D4": 2.23, "B2GP-PLYP-D3(BJ)": 2.58}, {"member": "e⁻ + NiF(dmamp) → Ni(dmamp) + F⁻ (X = dmamp, 1-dimethylamino-2-methyl-2-propoxo)", "note": "In the reference determinant of B2GP-PLYP-D3(BJ), Ni(dmamp) is a mixture of spins (⟨S²⟩ is 1.64, against 0.75 for a pure doublet), which makes B2GP-PLYP-D3(BJ) less sure. In B2GP-PLYP-D3(BJ), Ni(dmamp) slid away from the electronic state that it started in.", "ωB97M-V": 1.95, "PBE0-D3(BJ)": 2.06, "r²SCAN-D4": 2.23, "B2GP-PLYP-D3(BJ)": 2.6}], "agreement": {"margin": 0.05, "all methods": {"on_each_member's_sign": {"agree": 11, "disagree": 0}, "on_each_pair's_order": {"agree": 24, "disagree": 17, "too_close_to_tell": 14}}, "PBE0-D3(BJ) against ωB97M-V": {"on_each_member's_sign": {"agree": 11, "disagree": 0}, "on_each_pair's_order": {"agree": 44, "disagree": 0, "too_close_to_tell": 11}, "mean_difference": 0.132, "mean_absolute_difference_as_percent_of_the_mean_size": 8.0, "mean_absolute_difference_in_changes_between_members_as_percent_of_their_mean_size": 12.8}, "r²SCAN-D4 against ωB97M-V": {"on_each_member's_sign": {"agree": 11, "disagree": 0}, "on_each_pair's_order": {"agree": 42, "disagree": 4, "too_close_to_tell": 9}, "mean_difference": 0.365, "mean_absolute_difference_as_percent_of_the_mean_size": 22.3, "mean_absolute_difference_in_changes_between_members_as_percent_of_their_mean_size": 34.6}, "B2GP-PLYP-D3(BJ) against ωB97M-V": {"on_each_member's_sign": {"agree": 11, "disagree": 0}, "on_each_pair's_order": {"agree": 32, "disagree": 12, "too_close_to_tell": 11}, "mean_difference": -0.0136, "mean_absolute_difference_as_percent_of_the_mean_size": 30.6, "mean_absolute_difference_in_changes_between_members_as_percent_of_their_mean_size": 167.1}, "CCSD(T) against ωB97M-V": {"on_each_member's_sign": {"agree": 6, "disagree": 0}, "on_each_pair's_order": {"agree": 10, "disagree": 0, "too_close_to_tell": 5}, "mean_difference": 0.157, "mean_absolute_difference_as_percent_of_the_mean_size": 10.1, "mean_absolute_difference_in_changes_between_members_as_percent_of_their_mean_size": 18.6}}}, {"quantity": "the threshold at 0 K of dissociative ionisation, in eV", "methods_and_checks": ["A threshold is the least energy that an electron has to bring for the parts at rest, with no barrier or resonance calculated, and a negative one means that the step gives out energy. Single points in PySCF, in a triple-zeta basis with diffuse functions (quadruple zeta for CCSD(T)), on ωB97X-D3(BJ) structures, with a shared spin–orbit shift and, unless the value is vertical, zero-point energy. A member may never have been made. Each ion has the lowest form that any start reached. Other isomers weren't searched for, and may lie lower. The check that follows covers only the members that are marked as within it. On 16 measured thresholds of dissociative ionisation (of halomethanes, three hydrides and three carbonyls), ωB97M-V is off by a mean of 0.25 eV (2.1%), which passes the limit of 3% that was set beforehand, as do its trends."], "members": [{"member": "e⁻ + NiCpF → NiCp⁺ + F + 2 e⁻ (X = Cp)", "ωB97M-V": 12.04, "PBE0-D3(BJ)": 11.93, "r²SCAN-D4": 12.14, "B2GP-PLYP-D3(BJ)": 12.04, "CCSD(T)": 12.17}, {"member": "e⁻ + Ni(MeCp)F → Ni(MeCp)⁺ + F + 2 e⁻ (X = MeCp, methylcyclopentadienyl)", "note": "The methods disagree on the spin of Ni(MeCp)⁺: the singlet is lower in B2GP-PLYP-D3(BJ), by up to 0.11 eV. The relaxed Ni(MeCp)⁺ is taken as the triplet in every method. ", "ωB97M-V": 11.89, "PBE0-D3(BJ)": 11.77, "r²SCAN-D4": 11.97, "B2GP-PLYP-D3(BJ)": 11.88, "CCSD(T)": 12.02}, {"member": "e⁻ + Ni(EtCp)F → Ni(EtCp)⁺ + F + 2 e⁻ (X = EtCp, ethylcyclopentadienyl)", "note": "The methods disagree on the spin of Ni(EtCp)⁺: the singlet is lower in B2GP-PLYP-D3(BJ), by up to 0.13 eV. The relaxed Ni(EtCp)⁺ is taken as the triplet in every method. ", "ωB97M-V": 11.86, "PBE0-D3(BJ)": 11.74, "r²SCAN-D4": 11.93, "B2GP-PLYP-D3(BJ)": 11.87}, {"member": "e⁻ + NiHF → NiH⁺ + F + 2 e⁻ (X = H)", "ωB97M-V": 12.86, "PBE0-D3(BJ)": 12.77, "r²SCAN-D4": 13.09, "B2GP-PLYP-D3(BJ)": 12.89, "CCSD(T)": 12.97}, {"member": "e⁻ + NiF2 → NiF⁺ + F + 2 e⁻ (X = F)", "ωB97M-V": 14.24, "PBE0-D3(BJ)": 14.19, "r²SCAN-D4": 14.52, "B2GP-PLYP-D3(BJ)": 14.29, "CCSD(T)": 14.45}, {"member": "e⁻ + NiFCl → NiCl⁺ + F + 2 e⁻ (X = Cl)", "ωB97M-V": 13.83, "PBE0-D3(BJ)": 13.73, "r²SCAN-D4": 13.92, "B2GP-PLYP-D3(BJ)": 13.93, "CCSD(T)": 14.05}, {"member": "e⁻ + NiF(OH) → Ni(OH)⁺ + F + 2 e⁻ (X = OH, hydroxo)", "ωB97M-V": 13.44, "PBE0-D3(BJ)": 13.37, "r²SCAN-D4": 13.63, "B2GP-PLYP-D3(BJ)": 13.53, "CCSD(T)": 13.61}, {"member": "e⁻ + NiF(acac) → Ni(acac)⁺ + F + 2 e⁻ (X = acac, acetylacetonato)", "ωB97M-V": 11.87, "PBE0-D3(BJ)": 11.73, "r²SCAN-D4": 11.89, "B2GP-PLYP-D3(BJ)": 11.89}, {"member": "e⁻ + NiF(iPr-amd) → Ni(iPr-amd)⁺ + F + 2 e⁻ (X = iPr-amd, N,N'-diisopropylacetamidinato)", "ωB97M-V": 11.32, "PBE0-D3(BJ)": 11.11, "r²SCAN-D4": 11.23, "B2GP-PLYP-D3(BJ)": 10.88}, {"member": "e⁻ + NiF(dmap) → Ni(dmap)⁺ + F + 2 e⁻ (X = dmap, 1-dimethylamino-2-propoxo)", "ωB97M-V": 11.71, "PBE0-D3(BJ)": 11.54, "r²SCAN-D4": 11.67, "B2GP-PLYP-D3(BJ)": 11.74}, {"member": "e⁻ + NiF(dmamp) → Ni(dmamp)⁺ + F + 2 e⁻ (X = dmamp, 1-dimethylamino-2-methyl-2-propoxo)", "ωB97M-V": 11.66, "PBE0-D3(BJ)": 11.48, "r²SCAN-D4": 11.61, "B2GP-PLYP-D3(BJ)": 11.68}], "agreement": {"margin": 0.05, "all methods": {"on_each_member's_sign": {"agree": 11, "disagree": 0}, "on_each_pair's_order": {"agree": 51, "disagree": 0, "too_close_to_tell": 4}}, "PBE0-D3(BJ) against ωB97M-V": {"on_each_member's_sign": {"agree": 11, "disagree": 0}, "on_each_pair's_order": {"agree": 51, "disagree": 0, "too_close_to_tell": 4}, "mean_difference": -0.124, "mean_absolute_difference_as_percent_of_the_mean_size": 1.0, "mean_absolute_difference_in_changes_between_members_as_percent_of_their_mean_size": 5.1}, "r²SCAN-D4 against ωB97M-V": {"on_each_member's_sign": {"agree": 11, "disagree": 0}, "on_each_pair's_order": {"agree": 51, "disagree": 0, "too_close_to_tell": 4}, "mean_difference": 0.08, "mean_absolute_difference_as_percent_of_the_mean_size": 0.9, "mean_absolute_difference_in_changes_between_members_as_percent_of_their_mean_size": 12.5}, "B2GP-PLYP-D3(BJ) against ωB97M-V": {"on_each_member's_sign": {"agree": 11, "disagree": 0}, "on_each_pair's_order": {"agree": 51, "disagree": 0, "too_close_to_tell": 4}, "mean_difference": -0.00909, "mean_absolute_difference_as_percent_of_the_mean_size": 0.6, "mean_absolute_difference_in_changes_between_members_as_percent_of_their_mean_size": 10.8}, "CCSD(T) against ωB97M-V": {"on_each_member's_sign": {"agree": 6, "disagree": 0}, "on_each_pair's_order": {"agree": 15, "disagree": 0}, "mean_difference": 0.162, "mean_absolute_difference_as_percent_of_the_mean_size": 1.2, "mean_absolute_difference_in_changes_between_members_as_percent_of_their_mean_size": 4.7}}}, {"quantity": "the threshold at 0 K of dissociative attachment, with the electron on what remains, in eV", "methods_and_checks": ["A threshold is the least energy that an electron has to bring for the parts at rest, with no barrier or resonance calculated, and a negative one means that the step gives out energy. Single points in PySCF, in a triple-zeta basis with diffuse functions (quadruple zeta for CCSD(T)), on ωB97X-D3(BJ) structures, with a shared spin–orbit shift and, unless the value is vertical, zero-point energy. A member may never have been made. Each ion has the lowest form that any start reached. Other isomers weren't searched for, and may lie lower. Thresholds of attachment aren't checked against measurements."], "members": [{"member": "e⁻ + NiCpF → NiCp⁻ + F (X = Cp)", "note": "The singlet of NiCp⁻ lies too close to its triplet to be sure of its spin.", "ωB97M-V": 4.51, "PBE0-D3(BJ)": 4.41, "r²SCAN-D4": 4.63, "B2GP-PLYP-D3(BJ)": 3.94, "CCSD(T)": 4.51}, {"member": "e⁻ + Ni(MeCp)F → Ni(MeCp)⁻ + F (X = MeCp, methylcyclopentadienyl)", "note": "The singlet of Ni(MeCp)⁻ lies too close to its triplet to be sure of its spin.", "ωB97M-V": 4.57, "PBE0-D3(BJ)": 4.48, "r²SCAN-D4": 4.7, "B2GP-PLYP-D3(BJ)": 3.98, "CCSD(T)": 4.55}, {"member": "e⁻ + Ni(EtCp)F → Ni(EtCp)⁻ + F (X = EtCp, ethylcyclopentadienyl)", "note": "The singlet of Ni(EtCp)⁻ lies too close to its triplet to be sure of its spin.", "ωB97M-V": 4.6, "PBE0-D3(BJ)": 4.5, "r²SCAN-D4": 4.73, "B2GP-PLYP-D3(BJ)": 4.0}, {"member": "e⁻ + NiHF → NiH⁻ + F (X = H)", "note": "The methods disagree on the spin of NiH⁻: the singlet is lower in B2GP-PLYP-D3(BJ), by up to 0.58 eV. The relaxed NiH⁻ is taken as the triplet in every method.", "ωB97M-V": 3.93, "PBE0-D3(BJ)": 3.81, "r²SCAN-D4": 3.94, "B2GP-PLYP-D3(BJ)": 4.37, "CCSD(T)": 3.95}, {"member": "e⁻ + NiF2 → NiF⁻ + F (X = F)", "note": "The methods disagree on the spin of NiF⁻: the singlet is lower in B2GP-PLYP-D3(BJ), by up to 0.20 eV. The relaxed NiF⁻ is taken as the triplet in every method. In ωB97M-V and CCSD(T), NiF⁻ slid away from the electronic state that it started in.", "ωB97M-V": 3.59, "PBE0-D3(BJ)": 3.57, "r²SCAN-D4": 3.73, "B2GP-PLYP-D3(BJ)": 3.73, "CCSD(T)": 3.82}, {"member": "e⁻ + NiFCl → NiCl⁻ + F (X = Cl)", "note": "The methods disagree on the spin of NiCl⁻: the singlet is lower in B2GP-PLYP-D3(BJ), by up to 0.49 eV. The relaxed NiCl⁻ is taken as the triplet in every method.", "ωB97M-V": 3.27, "PBE0-D3(BJ)": 3.24, "r²SCAN-D4": 3.47, "B2GP-PLYP-D3(BJ)": 3.55, "CCSD(T)": 3.48}, {"member": "e⁻ + NiF(OH) → Ni(OH)⁻ + F (X = OH, hydroxo)", "note": "The methods disagree on the spin of Ni(OH)⁻: the singlet is lower in B2GP-PLYP-D3(BJ), by up to 0.42 eV. The relaxed Ni(OH)⁻ is taken as the triplet in every method.", "ωB97M-V": 4.11, "PBE0-D3(BJ)": 3.98, "r²SCAN-D4": 4.14, "B2GP-PLYP-D3(BJ)": 4.29, "CCSD(T)": 4.17}, {"member": "e⁻ + NiF(acac) → Ni(acac)⁻ + F (X = acac, acetylacetonato)", "ωB97M-V": 4.41, "PBE0-D3(BJ)": 4.23, "r²SCAN-D4": 4.29, "B2GP-PLYP-D3(BJ)": 3.92}, {"member": "e⁻ + NiF(iPr-amd) → Ni(iPr-amd)⁻ (rearranged) + F (X = iPr-amd, N,N'-diisopropylacetamidinato)", "note": "Ni(iPr-amd)⁻ has 1 stretched or broken Ni–N bond (4.15 Å). So this value isn't comparable with an intact ion's. In ωB97M-V, Ni(iPr-amd)⁻ is a mixture of spins (⟨S²⟩ is 0.89, against 0.00 for a pure singlet), and no energy is corrected for that. The run of Ni(iPr-amd)⁻ with spin–orbit coupling didn't converge in its own spin, so its values lack that shift.", "ωB97M-V": 4.59, "PBE0-D3(BJ)": 4.54, "r²SCAN-D4": 4.76, "B2GP-PLYP-D3(BJ)": 4.21}, {"member": "e⁻ + NiF(dmap) → Ni(dmap)⁻ + F (X = dmap, 1-dimethylamino-2-propoxo)", "note": "The methods disagree on the spin of Ni(dmap)⁻: the singlet is lower in B2GP-PLYP-D3(BJ), by up to 0.66 eV. The relaxed Ni(dmap)⁻ is taken as the triplet in every method. In B2GP-PLYP-D3(BJ), Ni(dmap)⁻ slid away from the electronic state that it started in.", "ωB97M-V": 5.02, "PBE0-D3(BJ)": 4.88, "r²SCAN-D4": 5.02, "B2GP-PLYP-D3(BJ)": 5.41}, {"member": "e⁻ + NiF(dmamp) → Ni(dmamp)⁻ + F (X = dmamp, 1-dimethylamino-2-methyl-2-propoxo)", "note": "The methods disagree on the spin of Ni(dmamp)⁻: the singlet is lower in B2GP-PLYP-D3(BJ), by up to 0.69 eV. The relaxed Ni(dmamp)⁻ is taken as the triplet in every method. In B2GP-PLYP-D3(BJ), Ni(dmamp)⁻ slid away from the electronic state that it started in.", "ωB97M-V": 5.03, "PBE0-D3(BJ)": 4.9, "r²SCAN-D4": 5.03, "B2GP-PLYP-D3(BJ)": 5.45}], "agreement": {"margin": 0.05, "all methods": {"on_each_member's_sign": {"agree": 11, "disagree": 0}, "on_each_pair's_order": {"agree": 38, "disagree": 11, "too_close_to_tell": 6}}, "PBE0-D3(BJ) against ωB97M-V": {"on_each_member's_sign": {"agree": 11, "disagree": 0}, "on_each_pair's_order": {"agree": 51, "disagree": 0, "too_close_to_tell": 4}, "mean_difference": -0.0991, "mean_absolute_difference_as_percent_of_the_mean_size": 2.3, "mean_absolute_difference_in_changes_between_members_as_percent_of_their_mean_size": 9.0}, "r²SCAN-D4 against ωB97M-V": {"on_each_member's_sign": {"agree": 11, "disagree": 0}, "on_each_pair's_order": {"agree": 51, "disagree": 0, "too_close_to_tell": 4}, "mean_difference": 0.0736, "mean_absolute_difference_as_percent_of_the_mean_size": 2.2, "mean_absolute_difference_in_changes_between_members_as_percent_of_their_mean_size": 17.2}, "B2GP-PLYP-D3(BJ) against ωB97M-V": {"on_each_member's_sign": {"agree": 11, "disagree": 0}, "on_each_pair's_order": {"agree": 38, "disagree": 11, "too_close_to_tell": 6}, "mean_difference": -0.0709, "mean_absolute_difference_as_percent_of_the_mean_size": 9.4, "mean_absolute_difference_in_changes_between_members_as_percent_of_their_mean_size": 80.6}, "CCSD(T) against ωB97M-V": {"on_each_member's_sign": {"agree": 6, "disagree": 0}, "on_each_pair's_order": {"agree": 14, "disagree": 0, "too_close_to_tell": 1}, "mean_difference": 0.0833, "mean_absolute_difference_as_percent_of_the_mean_size": 2.3, "mean_absolute_difference_in_changes_between_members_as_percent_of_their_mean_size": 20.3}}}]}